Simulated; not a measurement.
{"formula": "Sr2NiPdIn4", "space_group": "Amm2", "property": "electric field gradients and quadrupole couplings", "method": {"name": "r²SCAN", "program": "our DFT code", "known_error": "In our tests on 74 crystals, 83 quadrupole couplings of various elements lay typically 10% from the measured ones, and within 25% four times in five, though small ones can be far off."}, "notes": ["The gradients are for atoms at rest. Vzz is the tensor's principal value of largest size. A coupling is the size of eQVzz/h, for the isotope's tabulated quadrupole moment Q (Stone, IAEA, INDC(NDS)-0833, 2021). A site's number counts its element's sites in the structure's order.", "Spin–orbit coupling is left out, which can move the gradients at and beside In. In our tests it moved some heavy elements' by next to nothing, and Bi's in Bi₂Se₃ by over half.", "The gradient at Pd is what is left of large parts that cancel. In our repeats of gradients over 0.3 × 10²¹ V/m² that passed our other checks, our DFT code's and VASP's sizes differed by over a quarter at 3 of 36 sites of Pd and 12 of 55 of Pt.", "The gradient at Ni is less sure than the known error says. In our repeats of gradients over 0.3 × 10²¹ V/m² that passed our other checks, our DFT code's and VASP's sizes differed by over a quarter at 17 of 48 sites of Ni and 12 of 44 of Ir, against 4% of all others."], "caution": "Some of these results are doubtful; see the notes after them.", "values": {"sites": {"Sr1": {"Vzz_1e21_V_per_m2": 5.69, "asymmetry": 0.64, "isotope": "87Sr", "quadrupole_coupling_size_MHz": 42.0, "highest_NQR_line_MHz": 6.76}, "Sr2": {"Vzz_1e21_V_per_m2": 4.43, "asymmetry": 0.74, "isotope": "87Sr", "quadrupole_coupling_size_MHz": 32.7, "highest_NQR_line_MHz": 5.19}, "Ni": {"Vzz_1e21_V_per_m2": -2.59, "asymmetry": 0.33, "isotope": "61Ni", "quadrupole_coupling_size_MHz": 10.1, "highest_NQR_line_MHz": 5.16}, "Pd": {"Vzz_1e21_V_per_m2": 7.5, "asymmetry": 0.11, "isotope": "105Pd", "quadrupole_coupling_size_MHz": 120, "highest_NQR_line_MHz": 35.8}, "In1": {"Vzz_1e21_V_per_m2": 10.0, "asymmetry": 0.02, "Vzz_axis": "along c", "isotope": "115In", "quadrupole_coupling_size_MHz": 187, "highest_NQR_line_MHz": 31.2}, "In2": {"Vzz_1e21_V_per_m2": 9.44, "asymmetry": 0.56, "Vzz_axis": "at 69° to its shortest bond (to Ni)", "isotope": "115In", "quadrupole_coupling_size_MHz": 176, "highest_NQR_line_MHz": 28.6}}}, "structure": {"cell": {"a": 7.841, "b": 4.449, "c": 11.071}, "sites": [["Sr", "2a", 0, 0, 0], ["Sr", "2b", 0.5, 0, 0.1093], ["Ni", "2a", 0, 0, 0.2754], ["Pd", "2b", 0.5, 0, 0.8323], ["In", "4c", 0.1876, 0, 0.7122], ["In", "4c", 0.2964, 0, 0.3931]], "relaxed_in": "r²SCAN", "starting_structure": "a calculated one from the Open Quantum Materials Database"}, "ground_state": {"method": "r²SCAN", "program": "our DFT code", "energy_above_hull_meV_per_atom": 26, "magnetic_order": "none"}, "notes_on_the_results": {"notes": ["By Löwdin's projections, In1's p orbital along the axis of Vzz holds 0.69 electrons, and the two across it 0.77 each on average; In2's p orbital along the axis of Vzz holds 0.68 electrons, and the two across it 0.74 each on average. These counts move charge from anions to cations, so they compare only between sites with like neighbours, and to about 0.03 electron. In our tests an imbalance of under 0.2 electron followed the gradient poorly.", "At Sr1, Sr2, Ni and Pd, a coarser mesh of k-points may change the gradient by up to a quarter, or by 0.04 × 10²¹ V/m² where it is small."]}, "run_times": {"this_property": ["Our DFT code, r²SCAN single point with electric field gradients, 2 runs (8 atoms): 24 s (960 k-points) and 40 s (2,160 k-points) on 16 vCPUs (AMD EPYC).", "Our DFT code, r²SCAN single point (8 atoms, 540 k-points): 62 s on 4 vCPUs (AMD EPYC).", "Together these used 21 vCPU-minutes."]}}